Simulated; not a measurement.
{"formula": "CoTaTe4", "space_group": "Pmn2_1", "property": "electric field gradients and quadrupole couplings", "method": {"name": "r²SCAN+rVV10", "program": "dft", "known_error": "In our tests on 74 crystals, 83 quadrupole couplings of various elements lay typically 10% from the measured ones, and within 25% four times in five, though small ones can be far off."}, "notes": ["The gradients are for atoms at rest. Vzz is the tensor's principal value of largest size. A coupling is the size of eQVzz/h, for the isotope's tabulated quadrupole moment Q (Stone, IAEA, INDC(NDS)-0833, 2021). A site's number counts its element's sites in the structure's order.", "Spin–orbit coupling is left out, which can move the gradients at and beside Ta and Te. In our tests it moved some heavy elements' by next to nothing, and Bi's in Bi₂Se₃ by over half."], "caution": "Some of these results are doubtful; see the notes after them.", "structure": {"cell": {"a": 3.69, "b": 12.499, "c": 13.281}, "sites": [["Co", "2a", 0, 0.0358, 0], ["Co", "2a", 0, 0.2447, 0.4902], ["Ta", "2a", 0, 0.5589, 1.0004], ["Ta", "2a", 0, 0.7641, 0.4925], ["Te", "2a", 0, 0.0601, 0.4036], ["Te", "2a", 0, 0.1711, 0.852], ["Te", "2a", 0, 0.3561, 0.1093], ["Te", "2a", 0, 0.3785, 0.6409], ["Te", "2a", 0, 0.5616, 0.3857], ["Te", "2a", 0, 0.7056, 0.858], ["Te", "2a", 0, 0.8515, 0.0859], ["Te", "2a", 0, 0.9141, 0.6323]], "relaxed_in": "r²SCAN+rVV10", "starting_structure": "a guess, made by putting other elements into another crystal's structure, and relaxing or resizing it with learned potentials"}, "values": {"sites": {"Co1": {"Vzz_1e21_V_per_m2": 0.52, "asymmetry": 0.46, "Vzz_axis": "at 56° to its shortest bond (to Te)", "isotope": "59Co", "quadrupole_coupling_size_MHz": 5.32, "highest_NQR_line_MHz": 1.12}, "Co2": {"Vzz_1e21_V_per_m2": 0.86, "asymmetry": 0.1, "Vzz_axis": "at 71° to its shortest bond (to Te)", "isotope": "59Co", "quadrupole_coupling_size_MHz": 8.7, "highest_NQR_line_MHz": 1.86}, "Ta1": {"Vzz_1e21_V_per_m2": -16.5, "asymmetry": 0.53, "isotope": "181Ta", "quadrupole_coupling_size_MHz": 1265, "highest_NQR_line_MHz": 263}, "Ta2": {"Vzz_1e21_V_per_m2": -16.3, "asymmetry": 0.63, "isotope": "181Ta", "quadrupole_coupling_size_MHz": 1253, "highest_NQR_line_MHz": 257}, "Te1": {"Vzz_1e21_V_per_m2": -14.2, "asymmetry": 0.64}, "Te2": {"Vzz_1e21_V_per_m2": 23.2, "asymmetry": 0.73}, "Te3": {"Vzz_1e21_V_per_m2": 12.0, "asymmetry": 0.86}, "Te4": {"Vzz_1e21_V_per_m2": 23.2, "asymmetry": 0.64}, "Te5": {"Vzz_1e21_V_per_m2": -13.2, "asymmetry": 0.94}, "Te6": {"Vzz_1e21_V_per_m2": -30.4, "asymmetry": 0.0}, "Te7": {"Vzz_1e21_V_per_m2": -14.0, "asymmetry": 0.72}, "Te8": {"Vzz_1e21_V_per_m2": -28.9, "asymmetry": 0.05}}}, "ground_state": {"method": "r²SCAN+rVV10", "program": "dft", "energy_above_hull_meV_per_atom": 9, "magnetic_order": "none"}, "notes_on_the_results": {"notes": ["By Löwdin's projections, Co1's d orbitals hold 7.99 electrons, and dxy + dx²−y² − (dxz + dyz)/2 − dz² is 0.00, with z along the axis of Vzz; Co2's d orbitals hold 7.99 electrons, and dxy + dx²−y² − (dxz + dyz)/2 − dz² is −0.01, with z along the axis of Vzz. These counts move charge from anions to cations, so they compare only between sites with like neighbours, and to about 0.03 electron. A positive imbalance makes Vzz more positive, but uneven p orbitals, which aren't counted, often outweigh it.", "At Ta1, Ta2, Te1, Te2, Te3, Te4, Te5, Te6, Te7 and Te8, a coarser mesh of k-points may change the gradient by up to a quarter, or by 0.04 × 10²¹ V/m² where it is small.", "Where the asymmetry is near 1, Vzz's sign and axis say little."]}, "run_times": {"this_property": ["r²SCAN+rVV10 single point with electric field gradients, 2 runs (24 atoms): 72 s (162 k-points) and 2.4 min (312 k-points) on 16 vCPUs (AMD EPYC).", "r²SCAN+rVV10 single point (24 atoms, 162 k-points): 1.9 min on 16 vCPUs (AMD EPYC).", "Together these used 89 vCPU-minutes."]}}